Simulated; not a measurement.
{"step": "MoO(OH)* → MoO* + OH*", "face": "Mo(321)", "about": "Part of a network of reactions for the thermal atomic layer deposition of Mo on itself. The slab was cut from the crystal at rev-vdW-DF2's lattice (a = 3.149 Å), and is 8.2 Å thick, with its lowest 45% of atoms held. It has narrow (110) terraces, between close-packed steps. In rev-vdW-DF2's tests of this slab with Cl, CO and an adatom, a finer k-mesh than the energies' moved an energy of adsorption by up to 0.02 eV (0.9%), a wider cell (where the site was the same) by 0.010 eV (0.5%), and more held layers by 0.007 eV (0.4%), where the percentages are of those energies' mean size.", "method": "Plane-wave PAW DFT in our DFT code. rev-vdW-DF2 made the structures and vibrations, from starts that learned potentials proposed, and r²SCAN+rVV10, optB88-vdW and RPBE are single points on those structures. optB88-vdW is close kin to rev-vdW-DF2, so their agreement shows little, and RPBE has no dispersion, so it binds large fragments too weakly. A star marks what is adsorbed. Each fragment is alone in its cell on a clean face, where a film that grows is crowded and rough. Energies are electronic, with no zero-point energy unless they say so. The slab is Mo66, with its lowest 30 atoms held, in a cell of 1.11 nm² by 22.5 Å, with a dipole correction. Its k-mesh is 2×2 shifted for structures and 3×3 for energies, which are extrapolated from a Gaussian smearing of 0.2 eV. Each energy had a search for lower electronic states. rev-vdW-DF2's also tested for a magnet, and the other methods have spin only where it found one. Wavenumbers are with the slab held still, so by the reduced mass the stretch of a bond to one of its atoms is too low, by up to about half where that atom is much the lighter. Reactants and products are each at their lowest found, and apart, from runs that aren't among those timed here. Atoms count as bonded within 1.22 times the sum of their covalent radii plus 0.1 Å, and hollows of different stacking aren't told apart.", "search": "The learned potential PET-MAD began 18 scans and 40 guesses with the bonds half made, and refined the lowest, which it also tried at 24 other places. Another learned potential climbed from 32 copies of the lowest tops. DFT tried 3 of the lowest paths, and a lower one may exist. Moves between sites and conformers are taken to be faster than the step. One calculator jumped between all these structures, which is the likely cause of any warning on its trajectory's energy.", "known_errors": ["Against 15 barriers of small molecules on Ru, Rh, Ir and NiAl, derived from measurements (three are those of functionals that match molecular beams, one of them RPBE), the mean absolute error was 0.41 eV (46% of the mean size) in rev-vdW-DF2, 0.50 (55%) in r²SCAN+rVV10, 0.35 (39%) in optB88-vdW and 0.16 (18%) in RPBE. On average rev-vdW-DF2 put the 7 from the gas 0.56 eV (77%) too low, the 5 splittings on the surface 0.29 eV (31%) too low and the 3 recombinations 0.28 eV (22%) too high. In rev-vdW-DF2, 29 differences between them of over 0.2 eV (0.87 on average) were 58% off, and 86% had the right sign. So rev-vdW-DF2 missed our pass mark (0.2 eV and 25%, with differences under 50% off and 85% right in sign). RPBE met it. Trends between faces are barely tested. No measured case had a halogen, a precursor or a large ligand, or was on Mo or a silicide.", "In all 26 whole reactions that were checked against tabulated enthalpies (of metal halides, carbonyls and RuO₄), all four methods put the way from the gaseous precursor to the film too far uphill, by a mean 1.6 to 1.9 eV a molecule (47% to 57% of the mean size). Their spread doesn't show this error, and how it's shared among the steps is unknown.", "A random 162 steps were searched again on PET-MAD alone, about three times as hard and from another seed. In rev-vdW-DF2 its top was over 0.1 eV lower (about 14% of a typical barrier) in 24, and that much higher in 11. Only 10 of the lower ones were converged saddles that lead to the products, and those were at most 0.5 eV lower.", "As a test of the program alone, VASP made r²SCAN+rVV10 single points on the same structures for 1099 steps of smaller fragments without spin. Its barriers differed from our DFT code's by a mean 0.004 eV (0.6% of their mean size), and by at most 0.03."], "outcome": "The top is a saddle that was converged on DFT's forces, with a negative curvature along its mode. DFT relaxations from its two sides gave the structures before and after it. Those could stop at 0.05 eV/Å, so either may be a shelf and no true minimum.", "top_above_the_reactants_eV": {"rev-vdW-DF2": 0.59, "r²SCAN+rVV10": 0.59, "optB88-vdW": 0.58, "RPBE": 0.58, "range": "0.01 eV, 2% of their mean size (0.01 eV without RPBE)"}, "reaction_energy_eV": {"rev-vdW-DF2": -0.47, "r²SCAN+rVV10": -0.57, "optB88-vdW": -0.48, "RPBE": -0.57, "range": "0.10 eV, 19% of their mean size (0.10 eV without RPBE)", "signs": "agree"}, "rates": {"about": "By transition-state theory, at kT/h over the highest in free energy of the top and the two sides, with no tunnelling, diffusion or count of equivalent paths. Where two fragments meet, a constant is per site, and is to be multiplied by both coverages. The adsorbate's atoms vibrate harmonically on a rigid slab, with imaginary modes and those under 50 cm⁻¹ raised to that, which understates the entropy of what is loosely bound.", "°C": [200, 300, 400], "forward": {"rev-vdW-DF2_zero_point_change_to_the_top_eV": -0.04, "rev-vdW-DF2_prefactor_over_the_top_at_300_°C_per_s": "5.4e+12", "log10_rate_constant_per_s": {"rev-vdW-DF2": [6.9, 7.9, 8.7], "r²SCAN+rVV10": [6.8, 7.9, 8.7], "optB88-vdW": [7.0, 8.0, 8.7], "RPBE": [6.9, 8.0, 8.7], "range": [0.2, 0.1, 0.0], "range_without_RPBE": [0.2, 0.1, 0.0]}}, "backward": {"rev-vdW-DF2_zero_point_change_to_the_top_eV": -0.03, "rev-vdW-DF2_prefactor_over_the_top_at_300_°C_per_s": "4.3e+12", "log10_rate_constant_per_s": {"rev-vdW-DF2": [1.7, 3.6, 5.0], "r²SCAN+rVV10": [0.6, 2.7, 4.2], "optB88-vdW": [1.6, 3.6, 4.9], "RPBE": [0.6, 2.7, 4.2], "range": [1.1, 0.9, 0.8], "range_without_RPBE": [1.1, 0.9, 0.8]}}}, "in_rev-vdW-DF2": {"apart": {"MoO(OH)*": "Mo to 6 Mo; O to 1 Mo; O to 2 Mo", "MoO*": "Mo to 6 Mo; O to 2 Mo", "OH*": "O to 2 Mo"}, "along_the_path": {"before": {"eV_against_the_top_on_the_structures_mesh": -0.53, "parting_Mo1–O2_Å": 2.04, "bonded": "Mo to 6 Mo; O to 1 Mo; O to 2 Mo"}, "top": {"eV_against_the_top_on_the_structures_mesh": 0.0, "parting_Mo1–O2_Å": 2.82, "bonded": "Mo to 6 Mo; O to 2 Mo (×2)"}, "after": {"eV_against_the_top_on_the_structures_mesh": -1.02, "parting_Mo1–O2_Å": 4.9, "bonded": "Mo to 6 Mo; O to 2 Mo (×2)"}}, "at_the_top": {"bonds_to_the_slab_Å": {"Mo1–Mo(s)": [2.42, 2.6, 2.78, 2.95, 3.01, 3.05], "O2–Mo(s)": [2.2, 2.22], "O4–Mo(s)": [2.02, 2.08]}, "own_bonds_Å": {"O2–H3": 0.98, "Mo1–O4": 2.02}, "bader_charge_e": -1.37, "bader_charges_e": {"Mo1": 0.37, "O2": -1.17, "H3": 0.52, "O4": -1.09}, "work_function_eV": {"clean": 4.45, "with_it": 4.38}, "d_band_centre_of_the_bonded_atoms_when_clean_eV": -0.19, "largest_move_of_a_slab_atom_Å": 0.14, "wavenumbers_cm-1": "159i 108 128 180 205 312 369 388 488 499 675 3446", "structure_Å": "Mo1 0.00 0.00 0.75; O2 2.33 1.45 1.39; H3 1.61 1.89 1.90; O4 -1.49 -1.16 1.47; Mo(s) -0.89 0.15 -1.49; Mo(s) 1.16 -1.75 -1.41; Mo(s) 0.01 2.55 -0.73; Mo(s) 2.08 0.66 -0.67; Mo(s) -2.91 -0.63 0.13; Mo(s) -0.85 -2.56 0.06; Mo(s) 2.95 3.06 0.04"}}, "run_times": ["a search for a fragment's poses with the learned potential PET-MAD (70 atoms): 382 s on 16 vCPUs (AMD EPYC).", "a search for a step's saddles with the learned potential PET-MAD (70 atoms): 555 s on 16 vCPUs (AMD EPYC).", "rev-vdW-DF2 search for a saddle and its ends in our DFT code, with the learned potential PET-MAD choosing the steps (70 atoms): 1,679 s on 16 vCPUs (AMD EPYC).", "rev-vdW-DF2 relaxation of a slab in our DFT code (66 atoms): 29 s on 16 vCPUs (AMD EPYC).", "rev-vdW-DF2 single point on a slab in our DFT code, with a search for lower electronic states, 3 runs (66 to 70 atoms): 15 to 376 s each on 16 vCPUs (AMD EPYC).", "r²SCAN+rVV10 single point on a slab in our DFT code, with a search for lower electronic states, 2 runs (66 to 70 atoms): 109 to 210 s each on 16 vCPUs (AMD EPYC).", "optB88-vdW single point on a slab in our DFT code, with a search for lower electronic states, 2 runs (66 to 70 atoms): 31 to 59 s each on 16 vCPUs (AMD EPYC).", "RPBE single point on a slab in our DFT code, with a search for lower electronic states, 2 runs (66 to 70 atoms): 29 to 70 s each on 16 vCPUs (AMD EPYC).", "searches for saddles and their ends with a learned potential, and not DFT (70 atoms): 22 s on one shared H100.", "rev-vdW-DF2 force constants of an adsorbate by finite differences in our DFT code (70 atoms): 422 s on 16 vCPUs (AMD EPYC)."]}